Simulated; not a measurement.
{"material": "P2₁2₁2₁ As₂O₅(101) on R-3c GaF₃(0001)", "family": "junctions of semiconductors and insulators", "design": {"substrate": "GaF3", "film": "As2O5", "fit": 1}, "method": "One abrupt interface between two stoichiometric slabs in vacuum, at 0 K, with the film strained to the substrate. Indices are on the axes of each space group's standard setting. Each crystal was relaxed beforehand in r²SCAN+rVV10 in VASP. The learned potential PET-MAD ranked its faces and endings, and with D3 chose the arrangement, and but for magnetic metals and some other magnets set the film's thinning and inner displacements and each slab's far face, which DFT holds as they are. r²SCAN+rVV10 in our DFT code (PAW, 480 eV, dipole correction) relaxed up to 6 Å on each side of the interface, and the same atoms of each slab alone, for up to three pairs of endings. The values are those of the pair with the highest work of separation less the cost of its two cuts, which is the potential's less what the bare slabs gain in DFT. Band edges are those of the unstrained bulk crystals in HSE06, plus any spin–orbit shift from r²SCAN in VASP, lined up by the atoms' potentials in each slab's middle, and followed to the interface along any field there.", "check_against_measurements": {"summary": "The valence offsets were compared with published measurements on 103 pairs, whatever face was measured, and the conduction offsets on 40, many of them derived from measured gaps. They were 0.91 and 0.93 eV off (root mean square). Half of the valence offsets were within 0.38 eV, but 19 missed by over 1 eV, and the worst by 3.9 eV. Sorted afterwards, those with a face that is said to be made neutral by a partly filled plane, or with a warning of a field, did no better than predicting no change, and those with a gap of over 6 eV were about 1.2 eV off. The work and the dipole are unchecked. About a fifth of the library was added after this comparison: most of its magnets, ordered alloys and semimetals, every crystal of over 24 atoms, and those with Pr, Nd or a noble gas.", "properties": {"valence offset": {"bar": "missed, with a mean error in a change of 0.92 eV, against a bar of 0.35 and 1.76 for predicting no change", "least_change_taken_as_resolved": "0.95 eV"}, "conduction offset": {"bar": "missed, with a mean error in a change of 0.70 eV, against a bar of 0.35 and 1.42 for predicting no change", "least_change_taken_as_resolved": "0.95 eV"}}}, "known_limit": "Our DFT code often warns that a k-mesh, which is shifted off Γ, lacks the crystal's symmetry. For 107 bulk crystals with that warning, the HSE06 gaps were within 0.1 eV of VASP's. Its effect on the slabs is untested.", "warnings": ["Only those faces of As₂O₅ that have small cells were tried, so it may have one of lower energy.", "Nothing tests how far the two crystals would react in time, or whether this interface could be grown. Other faces, endings or oxygen contents can give very different values."], "caution": "Some of these results are doubtful; see the notes after them.", "substrate": {"formula": "GaF3", "space_group": "R-3c", "lattice_lengths_A": [4.829, 4.829, 13.186], "face": "(0001)", "cells_in_the_ending": 2, "outer_planes_before_relaxing": "F, Ga at 1.1 Å, F₅ at 2.2 Å", "on_the_relaxed_bare_face": "each element's outermost atom lies at a depth of 0.0 Å for F and 1.7 Å for Ga", "hse06_gap_eV": 7.76, "r2scan_rvv10_gap_without_spin_orbit_coupling_eV": 6.19, "spin_orbit_coupling_included": true, "bare_ionisation_energy_eV": 13.5, "bare_electron_affinity_eV": 5.74}, "film": {"formula": "As2O5", "space_group": "P2_12_12_1", "lattice_lengths_A": [4.635, 8.477, 8.655], "face": "(101)", "cells_in_the_ending": 1, "outer_planes_before_relaxing": "As, O₃ at 0.6 Å, AsO₄ at 1.2 Å, AsO₂ at 1.5 Å (the cut goes through a plane of As₂, and leaves it partly filled, with As)", "on_the_relaxed_bare_face": "each element's outermost atom lies at a depth of 0.0 Å for As and 0.4 Å for O", "note": "The lattice lengths are the unstrained crystal's, and the bare levels the strained film's.", "hse06_gap_eV": 3.79, "r2scan_rvv10_gap_without_spin_orbit_coupling_eV": 2.52, "spin_orbit_coupling_included": true, "bare_ionisation_energy_eV": 9.12, "bare_electron_affinity_eV": 5.33}, "fit": "1 cell of As₂O₅(101) on 4 of GaF₃(0001), with [010] along [1-100], in 80.8 Å² and 284 atoms; the film is strained by −1.3% and −1.6% in the plane and +1.4% along its normal", "values": {"valence_offset_eV": 2.52, "conduction_offset_eV": -1.46, "work_of_separation_J_per_m2": 0.37, "shortest_distance_across_A": 1.46, "interface_dipole_eV": -1.86, "alignment": "straddling (type I), with the lower conduction edge in As₂O₅ and the higher valence edge in As₂O₅"}, "standard_errors": {}, "definitions": {"valence_offset_eV": "The film's valence edge less the substrate's.", "conduction_offset_eV": "The film's conduction edge less the substrate's.", "work_of_separation_J_per_m2": "The energy to part the interface into two relaxed slabs, with the film still strained.", "shortest_distance_across_A": "The shortest distance between an atom of the substrate and one of the film.", "interface_dipole_eV": "How far joining raises the film's levels against the substrate's, from where a common vacuum level puts them."}, "search": ["the learned potential PET-MAD, with D3's dispersion, relaxed 64 placings of 2 pairs of endings, and has a work of separation of 0.33 J/m² for this one", "GaF₃(0001) is made neutral by a partly filled outer plane, and ends, before relaxing and in 2 cells of its face, in F, Ga at 1.1 Å, F₅ at 2.2 Å", "As₂O₅ ends, before relaxing and in one cell of its face, in As, O₃ at 0.6 Å, AsO₄ at 1.2 Å, AsO₂ at 1.5 Å (the cut goes through a plane of As₂, and leaves it partly filled, with As)", "As₂O₅ is chiral, and the search may have laid it in either hand"], "other_endings": [], "bonding": "shortest distance across 1.46 Å (O–F, the film's atom first); contacts within 1.17 times their covalent radii and 0.7 Å of both atoms' shortest: O–Ga 3.7 per nm² at 1.89–2.17 Å", "structure": {"cell_A": [[-7.244, -4.182, 0.0], [4.829, -8.364, 0.0], [0.0, 0.0, 56.0]], "symbols": "F Ga F F F F F Ga Ga F F F F F F Ga Ga F F F F F F Ga Ga F F F F F F Ga Ga F F F F F F Ga Ga F F F F F F Ga Ga F F F F F F Ga Ga F F F F F F Ga Ga F F F F F Ga F F Ga F F F F F Ga Ga F F F F F F Ga Ga F F F F F F Ga Ga F F F F F F Ga Ga F F F F F F Ga Ga F F F F F F Ga Ga F F F F F F Ga Ga F F F F F F Ga Ga F F F F F Ga F As O O O O O As O O O O As O As As O As O O O O As O O O O O As As O O O O O As O O O O As O As As O As O O O O As O O O O O As As O O O O O As O O O O As O As As O As O O O O As O O O O O As As O O O O O As O O O O As O As As O As O O O O As O O O O O As As O O O O O As O O O O As O As As O As O O O O As O O O O O As", "substrate_atoms": 144, "positions_from_the_learned_potential_A": [[-0.35, -2.43, 6.74], [-0.53, -2.56, 8.44], [-0.69, -1.0, 9.45], [-0.72, -4.22, 9.19], [-2.45, -2.49, 8.9], [-3.87, -5.14, 8.98], [1.26, -2.51, 9.18], [0.03, -5.49, 10.34], [-4.86, -5.65, 10.3], [-1.56, -5.44, 11.33], [-1.76, -2.75, 11.41], [0.8, -4.25, 11.54], [-6.32, -5.43, 11.45], [-4.18, -7.06, 11.3], [-4.0, -4.33, 11.44], [-2.43, -4.17, 12.47], [4.82, -8.36, 12.53], [1.55, -2.89, 13.62], [-0.65, -1.4, 13.6], [-0.91, -4.04, 13.6], [-3.31, -2.92, 13.59], [-3.04, -5.59, 13.58], [-5.72, -4.04, 13.6], [0.0, -2.79, 14.7], [-2.41, -6.97, 14.7], [-1.54, -2.66, 15.8], [0.66, -4.18, 15.8], [0.88, -1.52, 15.8], [-3.95, -6.84, 15.8], [-4.17, -4.18, 15.8], [-1.54, -5.7, 15.8], [0.0, -5.58, 16.9], [-4.83, -5.58, 16.9], [-5.71, -4.31, 18.0], [-5.49, -6.97, 18.0], [-0.88, -1.27, 18.0], [-0.88, -4.31, 18.0], [-3.07, -2.79, 18.0], [-3.29, -5.45, 18.0], [-2.41, -12.55, 19.1], [-2.41, -4.18, 19.1], [0.88, -4.05, 20.2], [0.66, -1.39, 20.2], [-3.95, -7.1, 20.2], [-3.95, -4.05, 20.2], [-1.76, -5.58, 20.2], [-1.54, -2.92, 20.2], [0.0, -2.79, 21.29], [0.0, -11.15, 21.29], [-3.32, -5.75, 22.41], [-5.51, -4.2, 22.35], [1.52, -2.68, 22.41], [-0.88, -1.51, 22.36], [-0.63, -4.17, 22.44], [-3.28, -2.64, 22.37], [-4.89, -5.57, 23.48], [0.05, -5.58, 23.5], [-6.43, -5.39, 24.55], [-4.29, -6.86, 24.71], [-3.95, -4.24, 24.43], [-1.55, -5.59, 24.55], [-1.77, -2.79, 24.52], [0.93, -4.37, 24.68], [-4.8, -8.32, 25.84], [-2.39, -4.25, 25.48], [-3.34, -4.53, 26.91], [-6.03, -4.29, 26.96], [1.35, -2.94, 27.16], [-0.91, -1.44, 26.6], [-0.83, -4.1, 26.53], [-0.36, -2.78, 27.77], [-1.71, -2.8, 28.86], [2.07, -6.61, 6.74], [1.89, -6.74, 8.44], [1.73, -5.18, 9.45], [1.7, -8.41, 9.19], [-0.04, -6.67, 8.9], [-1.46, -9.32, 8.98], [3.67, -6.7, 9.18], [2.44, -9.67, 10.34], [-2.45, -9.83, 10.3], [0.85, -9.62, 11.33], [0.66, -6.94, 11.41], [3.22, -8.44, 11.54], [-3.91, -9.61, 11.45], [-1.76, -11.25, 11.3], [-1.58, -8.51, 11.44], [-0.02, -8.36, 12.47], [2.41, -4.17, 12.53], [3.97, -7.07, 13.62], [1.77, -5.58, 13.6], [1.5, -8.22, 13.6], [-0.89, -7.1, 13.59], [-0.63, -9.77, 13.58], [-3.3, -8.23, 13.6], [2.41, -6.97, 14.7], [0.0, -11.15, 14.7], [0.88, -6.84, 15.8], [3.07, -8.36, 15.8], [3.29, -5.7, 15.8], [-1.54, -11.02, 15.8], [-1.76, -8.36, 15.8], [0.88, -9.89, 15.8], [2.41, -9.76, 16.9], [-2.41, -9.76, 16.9], [-3.29, -8.49, 18.0], [-3.07, -11.15, 18.0], [1.54, -5.45, 18.0], [1.54, -8.49, 18.0], [-0.66, -6.97, 18.0], [-0.88, -9.63, 18.0], [-4.83, -8.36, 19.1], [0.0, -8.36, 19.1], [3.29, -8.24, 20.2], [3.07, -5.58, 20.2], [-1.54, -11.28, 20.2], [-1.54, -8.24, 20.2], [0.66, -9.76, 20.2], [0.88, -7.1, 20.2], [2.41, -6.97, 21.29], [-2.41, -6.97, 21.29], [-0.88, -9.91, 22.42], [-3.05, -8.36, 22.41], [3.93, -6.82, 22.42], [1.56, -5.71, 22.42], [1.72, -8.35, 22.39], [-0.85, -6.81, 22.38], [-2.43, -9.74, 23.53], [2.42, -9.74, 23.44], [-3.95, -9.55, 24.62], [-1.75, -11.13, 24.62], [-1.46, -8.48, 24.57], [0.95, -9.73, 24.66], [0.61, -6.97, 24.68], [3.25, -8.44, 24.53], [4.75, -8.33, 25.68], [0.07, -8.46, 25.67], [-0.75, -9.2, 27.03], [-3.44, -8.07, 26.91], [3.95, -6.92, 26.7], [1.69, -5.53, 26.99], [1.58, -8.08, 26.75], [2.54, -6.89, 27.94], [0.66, -7.5, 28.96], [2.65, -7.98, 49.26], [1.47, -6.67, 48.93], [-0.3, -10.72, 48.88], [-4.33, -7.93, 48.79], [-0.5, -8.15, 48.2], [3.95, -7.41, 48.15], [0.08, -6.52, 47.84], [2.03, -9.23, 48.15], [0.29, -4.74, 47.96], [-4.86, -4.85, 47.81], [-3.6, -4.15, 47.72], [0.34, -9.65, 47.88], [-1.69, -6.16, 47.86], [1.86, -4.0, 47.61], [-2.55, -5.19, 46.75], [1.13, -2.67, 46.8], [4.23, -7.52, 46.48], [2.51, -5.11, 46.43], [0.45, -6.82, 46.19], [-3.69, -6.18, 46.0], [-1.88, -10.48, 46.21], [-5.38, -5.36, 46.1], [0.57, -9.84, 46.17], [0.09, -0.65, 46.08], [-1.61, -4.28, 45.71], [2.83, -7.5, 45.54], [-4.76, -3.86, 45.36], [1.7, -6.05, 45.12], [-0.55, -10.6, 44.93], [0.64, -4.71, 44.59], [-1.12, -8.88, 44.51], [-5.47, -6.07, 44.44], [-1.45, -6.38, 44.14], [3.02, -5.41, 44.04], [-1.01, -4.64, 43.92], [1.16, -7.21, 43.81], [-0.87, -2.82, 43.83], [-1.77, -11.22, 43.76], [0.84, -10.4, 43.73], [-0.48, -7.65, 43.57], [-2.76, -4.55, 43.36], [0.59, -2.1, 43.3], [-3.57, -3.27, 42.63], [-0.1, -0.77, 42.55], [3.16, -5.58, 42.37], [1.43, -3.13, 42.24], [-0.54, -4.94, 42.21], [-4.92, -4.16, 42.1], [-2.94, -8.54, 42.08], [-1.74, -11.76, 42.03], [-0.41, -7.9, 41.9], [3.76, -7.08, 41.82], [-2.79, -2.38, 41.46], [1.81, -5.53, 41.39], [-1.01, -10.28, 41.36], [0.58, -4.22, 41.03], [-1.65, -8.71, 40.78], [-0.47, -2.88, 40.5], [-2.19, -7.01, 40.37], [-6.58, -4.14, 40.33], [-2.52, -4.52, 40.02], [1.89, -3.52, 39.89], [-2.09, -2.78, 39.78], [0.07, -5.39, 39.72], [2.9, -9.34, 39.69], [-2.83, -9.37, 39.62], [-0.27, -8.53, 39.57], [-1.55, -5.79, 39.42], [-3.84, -2.69, 39.21], [4.34, -8.6, 39.16], [0.18, -9.77, 38.49], [3.65, -7.27, 38.41], [2.09, -3.72, 38.23], [0.35, -1.27, 38.1], [-1.61, -3.08, 38.07], [-1.17, -10.66, 37.96], [-4.02, -6.68, 37.94], [-2.82, -9.89, 37.88], [-1.49, -6.04, 37.76], [2.69, -5.21, 37.67], [0.96, -8.88, 37.32], [0.73, -3.67, 37.25], [-2.09, -8.41, 37.21], [-0.49, -2.36, 36.89], [-2.73, -6.84, 36.63], [-1.55, -1.01, 36.36], [-3.27, -5.15, 36.22], [-2.83, -10.64, 36.19], [-3.6, -2.65, 35.88], [0.81, -1.65, 35.75], [1.66, -9.28, 35.64], [-1.01, -3.53, 35.57], [1.83, -7.47, 35.54], [-3.9, -7.51, 35.47], [-1.35, -6.67, 35.43], [-2.63, -3.92, 35.28], [-0.08, -9.19, 35.07], [3.27, -6.74, 35.02], [-0.89, -7.91, 34.35], [2.57, -5.4, 34.27], [1.04, -1.82, 34.09], [4.14, -7.73, 33.94], [2.17, -9.58, 33.95], [-2.24, -8.79, 33.79], [-4.99, -4.83, 33.88], [-3.9, -8.01, 33.72], [-2.54, -4.11, 33.61], [1.61, -3.34, 33.56], [-0.09, -6.85, 33.3], [-0.31, -1.76, 33.09], [-3.13, -6.53, 33.11], [3.27, -8.83, 32.75], [-3.74, -4.95, 32.52], [2.19, -7.48, 32.3], [-4.44, -3.32, 32.05], [-3.91, -8.69, 31.92], [0.09, -9.1, 32.05], [4.49, -8.18, 31.45], [0.5, -7.32, 31.68], [-2.16, -1.65, 31.5], [0.8, -5.55, 31.35], [-5.04, -5.72, 31.52], [-2.45, -4.79, 31.26], [1.01, -10.32, 31.28], [-1.14, -7.25, 30.95], [2.25, -4.92, 30.69], [-1.87, -5.94, 30.08], [1.57, -3.52, 29.9], [4.62, -8.34, 29.77], [2.99, -5.81, 29.5], [1.39, -7.83, 30.19], [-3.33, -6.86, 29.69], [-1.56, -11.28, 29.35], [-4.92, -6.08, 29.85], [0.77, -10.33, 29.64], [0.57, -1.49, 29.34], [-0.97, -5.35, 28.9], [3.31, -8.4, 28.77], [-4.31, -4.62, 29.17], [-4.83, -3.07, 28.35]], "relaxed_positions_A": [[-0.35, -2.43, 6.74], [-0.53, -2.56, 8.44], [-0.69, -1.0, 9.45], [-0.72, -4.22, 9.19], [-2.45, -2.49, 8.9], [-3.87, -5.14, 8.98], [1.26, -2.51, 9.18], [0.03, -5.49, 10.34], [-4.86, -5.65, 10.3], [-1.56, -5.44, 11.33], [-1.76, -2.75, 11.41], [0.8, -4.25, 11.54], [-6.32, -5.43, 11.45], [-4.18, -7.06, 11.3], [-4.0, -4.33, 11.44], [-2.43, -4.17, 12.47], [4.82, -8.36, 12.53], [1.55, -2.89, 13.62], [-0.65, -1.4, 13.6], [-0.91, -4.04, 13.6], [-3.31, -2.92, 13.59], [-3.04, -5.59, 13.58], [-5.72, -4.04, 13.6], [0.0, -2.79, 14.7], [-2.41, -6.97, 14.7], [-1.54, -2.66, 15.8], [0.66, -4.18, 15.8], [0.88, -1.52, 15.8], [-3.95, -6.84, 15.8], [-4.17, -4.18, 15.8], [-1.54, -5.7, 15.8], [0.0, -5.58, 16.9], [-4.83, -5.58, 16.9], [-5.71, -4.31, 18.0], [-5.49, -6.97, 18.0], [-0.88, -1.27, 18.0], [-0.88, -4.31, 18.0], [-3.07, -2.79, 18.0], [-3.29, -5.45, 18.0], [-2.41, -12.55, 19.1], [-2.41, -4.18, 19.1], [0.88, -4.05, 20.2], [0.66, -1.39, 20.2], [-3.95, -7.1, 20.2], [-3.95, -4.05, 20.2], [-1.76, -5.58, 20.2], [-1.54, -2.92, 20.2], [0.0, -2.79, 21.29], [0.0, -11.15, 21.29], [-3.32, -5.74, 22.4], [-5.5, -4.2, 22.34], [1.52, -2.67, 22.39], [-0.89, -1.52, 22.36], [-0.63, -4.17, 22.44], [-3.29, -2.63, 22.36], [-4.88, -5.57, 23.48], [0.05, -5.58, 23.5], [-6.43, -5.39, 24.52], [-4.29, -6.86, 24.7], [-3.94, -4.25, 24.42], [-1.54, -5.59, 24.53], [-1.77, -2.8, 24.52], [0.92, -4.36, 24.67], [-4.81, -8.32, 25.84], [-2.38, -4.27, 25.48], [-3.34, -4.65, 26.88], [-6.01, -4.3, 26.91], [1.36, -2.93, 27.11], [-0.9, -1.43, 26.57], [-0.83, -4.06, 26.52], [-0.34, -2.74, 27.76], [-1.7, -2.82, 28.83], [2.07, -6.61, 6.74], [1.89, -6.74, 8.44], [1.73, -5.18, 9.45], [1.7, -8.41, 9.19], [-0.04, -6.67, 8.9], [-1.46, -9.32, 8.98], [3.67, -6.7, 9.18], [2.44, -9.67, 10.34], [-2.45, -9.83, 10.3], [0.85, -9.62, 11.33], [0.66, -6.94, 11.41], [3.22, -8.44, 11.54], [-3.91, -9.61, 11.45], [-1.76, -11.25, 11.3], [-1.58, -8.51, 11.44], [-0.02, -8.36, 12.47], [2.41, -4.17, 12.53], [3.97, -7.07, 13.62], [1.77, -5.58, 13.6], [1.5, -8.22, 13.6], [-0.89, -7.1, 13.59], [-0.63, -9.77, 13.58], [-3.3, -8.23, 13.6], [2.41, -6.97, 14.7], [0.0, -11.15, 14.7], [0.88, -6.84, 15.8], [3.07, -8.36, 15.8], [3.29, -5.7, 15.8], [-1.54, -11.02, 15.8], [-1.76, -8.36, 15.8], [0.88, -9.89, 15.8], [2.41, -9.76, 16.9], [-2.41, -9.76, 16.9], [-3.29, -8.49, 18.0], [-3.07, -11.15, 18.0], [1.54, -5.45, 18.0], [1.54, -8.49, 18.0], [-0.66, -6.97, 18.0], [-0.88, -9.63, 18.0], [-4.83, -8.36, 19.1], [0.0, -8.36, 19.1], [3.29, -8.24, 20.2], [3.07, -5.58, 20.2], [-1.54, -11.28, 20.2], [-1.54, -8.24, 20.2], [0.66, -9.76, 20.2], [0.88, -7.1, 20.2], [2.41, -6.97, 21.29], [-2.41, -6.97, 21.29], [-0.89, -9.91, 22.41], [-3.05, -8.35, 22.4], [3.93, -6.81, 22.41], [1.56, -5.71, 22.41], [1.72, -8.35, 22.4], [-0.85, -6.8, 22.37], [-2.43, -9.73, 23.52], [2.42, -9.74, 23.45], [-3.95, -9.54, 24.6], [-1.75, -11.12, 24.61], [-1.47, -8.48, 24.56], [0.93, -9.73, 24.64], [0.61, -6.97, 24.66], [3.25, -8.43, 24.51], [4.75, -8.32, 25.66], [0.07, -8.45, 25.66], [-0.75, -9.16, 27.03], [-3.43, -8.11, 26.9], [3.96, -6.91, 26.67], [1.68, -5.55, 26.96], [1.61, -8.09, 26.7], [2.55, -6.9, 27.91], [0.7, -7.51, 28.93], [2.65, -7.99, 49.22], [1.47, -6.68, 48.89], [-0.31, -10.73, 48.84], [-4.34, -7.94, 48.74], [-0.5, -8.17, 48.15], [3.95, -7.42, 48.11], [0.08, -6.53, 47.79], [2.03, -9.24, 48.11], [0.29, -4.76, 47.92], [-4.87, -4.86, 47.76], [-3.6, -4.17, 47.68], [0.34, -9.67, 47.83], [-1.69, -6.17, 47.81], [1.85, -4.01, 47.57], [-2.55, -5.21, 46.7], [1.12, -2.68, 46.76], [4.23, -7.53, 46.43], [2.5, -5.12, 46.38], [0.45, -6.83, 46.15], [-3.69, -6.2, 45.96], [-1.88, -10.49, 46.17], [-5.38, -5.37, 46.06], [0.56, -9.85, 46.13], [0.09, -0.66, 46.04], [-1.61, -4.3, 45.67], [2.83, -7.51, 45.5], [-4.76, -3.87, 45.31], [1.7, -6.07, 45.08], [-0.55, -10.61, 44.88], [0.64, -4.73, 44.55], [-1.13, -8.89, 44.46], [-5.47, -6.08, 44.39], [-1.46, -6.4, 44.1], [3.02, -5.42, 44.0], [-1.01, -4.65, 43.87], [1.16, -7.23, 43.77], [-0.88, -2.83, 43.78], [-1.77, -11.23, 43.71], [0.83, -10.42, 43.69], [-0.48, -7.66, 43.52], [-2.76, -4.57, 43.31], [0.59, -2.11, 43.26], [-3.57, -3.28, 42.59], [-0.11, -0.78, 42.51], [3.16, -5.6, 42.33], [1.42, -3.15, 42.2], [-0.54, -4.95, 42.17], [-4.92, -4.18, 42.06], [-2.94, -8.56, 42.04], [-1.74, -11.77, 41.98], [-0.41, -7.92, 41.86], [3.76, -7.09, 41.77], [-2.79, -2.39, 41.42], [1.8, -5.55, 41.35], [-1.02, -10.29, 41.31], [0.58, -4.24, 40.99], [-1.66, -8.72, 40.73], [-0.47, -2.89, 40.46], [-2.19, -7.03, 40.33], [-6.58, -4.15, 40.29], [-2.52, -4.53, 39.98], [1.89, -3.53, 39.85], [-2.1, -2.79, 39.74], [0.06, -5.4, 39.67], [2.9, -9.35, 39.64], [-2.83, -9.39, 39.57], [-0.27, -8.54, 39.53], [-1.56, -5.8, 39.38], [-3.84, -2.7, 39.17], [4.34, -8.61, 39.12], [0.18, -9.79, 38.45], [3.65, -7.28, 38.37], [2.08, -3.73, 38.19], [0.35, -1.28, 38.06], [-1.62, -3.09, 38.02], [-1.17, -10.68, 37.91], [-4.02, -6.69, 37.89], [-2.82, -9.91, 37.84], [-1.49, -6.05, 37.72], [2.69, -5.23, 37.63], [0.96, -8.89, 37.28], [0.73, -3.68, 37.21], [-2.09, -8.43, 37.17], [-0.5, -2.37, 36.84], [-2.73, -6.86, 36.59], [-1.55, -1.03, 36.32], [-3.27, -5.16, 36.18], [-2.83, -10.65, 36.14], [-3.6, -2.67, 35.83], [0.81, -1.67, 35.7], [1.66, -9.29, 35.6], [-1.01, -3.54, 35.53], [1.83, -7.49, 35.5], [-3.91, -7.52, 35.43], [-1.35, -6.68, 35.39], [-2.63, -3.94, 35.24], [-0.09, -9.2, 35.03], [3.26, -6.75, 34.97], [-0.9, -7.92, 34.3], [2.57, -5.42, 34.22], [1.04, -1.84, 34.05], [4.14, -7.75, 33.9], [2.18, -9.61, 33.92], [-2.25, -8.8, 33.75], [-4.99, -4.84, 33.83], [-3.91, -8.03, 33.68], [-2.54, -4.14, 33.57], [1.6, -3.35, 33.51], [-0.1, -6.86, 33.26], [-0.31, -1.78, 33.05], [-3.13, -6.56, 33.06], [3.27, -8.85, 32.71], [-3.73, -4.98, 32.48], [2.19, -7.5, 32.28], [-4.44, -3.34, 32.01], [-3.91, -8.72, 31.88], [0.09, -9.11, 32.02], [4.48, -8.2, 31.41], [0.5, -7.33, 31.65], [-2.16, -1.67, 31.46], [0.81, -5.57, 31.3], [-5.05, -5.74, 31.48], [-2.46, -4.82, 31.22], [1.0, -10.34, 31.26], [-1.14, -7.27, 30.92], [2.26, -4.94, 30.65], [-1.87, -5.97, 30.05], [1.58, -3.55, 29.85], [4.62, -8.35, 29.73], [3.01, -5.84, 29.46], [1.4, -7.86, 30.16], [-3.33, -6.88, 29.65], [-1.56, -11.29, 29.32], [-4.92, -6.11, 29.82], [0.78, -10.36, 29.6], [0.57, -1.51, 29.29], [-0.97, -5.39, 28.86], [3.31, -8.42, 28.73], [-4.33, -4.64, 29.15], [-4.82, -3.09, 28.34]], "largest_force_eV_per_A": 0.117}, "notes_on_the_results": {"warnings": ["GaF₃'s bare levels, and so the dipole, are those of its partly filled plane, and may be far from a real surface's. So may the line-up, where the crystals hardly bond.", "As₂O₅'s bare levels, and so the dipole, are those of its partly filled plane, and may be far from a real surface's. So may the line-up, where the crystals hardly bond.", "Alone, the slab of GaF₃ has rearranged, moving an atom of F by 1.6 Å. Its bare levels are that slab's, and the work is measured against it.", "The calculated cell of GaF₃ differs in shape from its measured one by over 5%, so the fit and the strains may not be the real crystal's."]}, "run_times": ["structure search with the learned potential PET-MAD and D3 (284 atoms): 1,682 s on 16 vCPUs (Intel Xeon).", "r²SCAN+rVV10 potentials and edges of a bulk crystal in our DFT code, 2 runs (8 to 28 atoms): 7 to 23 s each on 16 vCPUs (AMD EPYC, Intel Xeon).", "HSE06 band edges of a bulk crystal in our DFT code (8 atoms): 15 s on 16 vCPUs (Intel Xeon).", "HSE06 band edges of a bulk crystal in our DFT code (28 atoms): 14 s on 60 vCPUs (AMD EPYC).", "r²SCAN+rVV10 relaxation of a slab in our DFT code, 3 runs (140 to 284 atoms): 197 to 3,244 s each on 16 vCPUs (AMD EPYC, Intel Xeon).", "r²SCAN+rVV10 single point of a slab in our DFT code, 3 runs (140 to 284 atoms): 56 to 304 s each on 16 vCPUs (AMD EPYC, Intel Xeon)."]}